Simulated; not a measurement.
{"property": "XPS core-level shifts at a defect", "host": "α-Al₂O₃", "formula": "Al2O3", "space_group": "R-3c", "defect": "Ca on a site of Al", "symbol": "Ca_Al(-1)", "charge": -1, "series": ["Core-level shifts of the host's atoms around a guest on a site of Al in α-Al₂O₃"], "method": "Every value is calculated by DFT, and not measured, in the plane-wave PAW program VASP 6.6.1. The cell has 190 sites, on a lattice from r²SCAN in our DFT code, with one mean-value k-point, a cutoff of 410 eV and the PAW files Al_GW, Ca_sv and O. The start is the lowest state of this charge in an earlier search of many sites, shapes and spins, in r²SCAN and HSE06. Its relaxation is in the meta-GGA r²SCAN, as a closed shell. That state's bonds, charges and core levels are used to choose at most three atoms, within 5.5 Å of the defect. On that structure, r²SCAN, the screened hybrid HSE06 and the GGA PBEsol give each one's binding energy as the difference of two total energies (ΔSCF), without and with a whole core hole. Its electron leaves the cell, the valence electrons relax, and the atoms and the other core electrons are held. The hole has no spin, and there is no spin–orbit coupling. Such an energy holds a constant of the PAW file, so only its shift is given, from a reference in the same supercell. Our own code aligns each cell with the perfect one by its far atoms' core levels, and takes out the potential of a charged defect's images, as Kumagai and Oba's point charges (Phys. Rev. B 89, 195205) in the crystal's calculated static permittivity. Bader charges are from critic2, with the smooth valence density summed in the whole density's basins, so they can differ from all-electron ones. The warm-ups start from neutral atoms' density, which in a charged cell draws a harmless warning from VASP's mixer (BRMIX).", "definitions": "A positive shift is to a higher binding energy. It's that between two peaks of one sample, with one Fermi level, in the limit of few defects. A defect that moves the Fermi level also moves all the peaks together, which isn't counted. A charged defect's own potential is counted, with no screening by free carriers or by a nearby defect of the other sign. The initial-state part is from the Kohn–Sham core level in the ground state, and the screening part is the rest, which is negative where the electrons screen the hole better than at the reference. The final state is the one that an SCF with a closed shell reached, and there are no satellites, widths or intensities. Few atoms lie beside a dilute defect, so a shift doesn't show that its peak could be seen. A small v is a vacancy.", "lab_check": "This method missed its lab check, whose mark was a mean miss of 25%. On 36 shifts of a host's atom with one or two known bonds changed, r²SCAN's mean miss was 0.63 eV, or 56% of the measured shifts' mean size (59% in HSE06 and 52% in PBEsol). Of the 34 that were measured at 0.3 eV or more, it gave 33 the right sign and 1 almost no shift, but it gave the smaller shift of Si–H in silicon the wrong sign. All are lines of O, C, Si, Ge or As, so no metal's line was checked, and none was measured at a lone defect in a bulk crystal. They are of the same bond at a surface, at an interface or in a film, where its strain, screening and charge differ. Our shift was too large in 13 of the 14 where our defect was charged (mostly O–H), and too small in 15 of the 22 where it was neutral. On 6 shifts between two forms of a guest, mostly in heavily doped or implanted samples, r²SCAN's mean miss was 2.55 eV (89%), with every sign right. Most of that miss is from two shifts in SiO₂ between forms of opposite charge, which it made about 2.5 times too large.", "known_error": "In our tests in r²SCAN, a cell about twice as large moved 35 shifts at 16 charged defects by a mean 0.02 eV (1.5% of their mean size) and at most 0.08, and 12 shifts at 6 neutral ones by a mean 0.04 eV (6%) and at most 0.15, at a deep defect in silicon. A cutoff of 600 eV with harder PAW files for the light elements moved 20 shifts by a mean 0.01 eV (0.7%). Like atoms' core levels in the perfect cells differ by up to 0.04 eV, and mostly by under 0.01, so a shift of under 0.1 eV means little. Searching 61 defects again, with three times the random moves, found a lower state at 7 of their 183 stable charges (4%).", "notes": ["Ca's own line isn't given, as this defect is the reference for Ca's other forms in this crystal.", "In our tests on a few gas molecules, the frozen core of this PAW file for Al put two Al 2p shifts a mean 0.15 eV (12%) off all-electron ΔSCF's in PySCF."], "lines": [{"line": "O 1s", "atom": "O4", "which": "the O whose bonds the defect changes most, or one of several such, which is on or near a site of its own, 2.1 Å from the nearest part of the defect", "neighbours_in_r²SCAN": "3 Al at 1.79 to 1.91 Å and 1 Ca at 2.08 Å", "Bader_charge_in_r²SCAN_e": -1.62, "against": "the line of O in the perfect crystal", "shift_eV": {"r²SCAN": -1.09, "HSE06": -1.06, "PBEsol": -1.03}, "agreement_between_methods": "The three methods agree on the sign. They span 0.06 eV, or 6% of their mean size.", "parts_in_r²SCAN_eV": {"initial_state": -1.19, "screening": 0.1}, "alignment_and_images_included_in_r²SCAN_eV": -0.32, "reference_sites_in_r²SCAN": [{"neighbours": "4 Al at 1.86 to 1.97 Å", "Bader_charge_e": -1.67}], "shift_in_r²SCAN_in_a_cell_of_380_sites_eV": -1.09}, {"line": "Al 2p", "atom": "Al8", "which": "of the Al at and around the defect, the one with the largest initial-state shift, which is on or near a site of its own, 2.9 Å from the nearest part of the defect", "neighbours_in_r²SCAN": "6 O at 1.90 to 1.93 Å", "Bader_charge_in_r²SCAN_e": 2.51, "against": "the line of Al in the perfect crystal", "shift_eV": {"r²SCAN": -0.61, "HSE06": -0.6, "PBEsol": -0.59}, "agreement_between_methods": "The three methods agree on the sign. They span 0.02 eV, or 3% of their mean size.", "parts_in_r²SCAN_eV": {"initial_state": -0.59, "screening": -0.02}, "alignment_and_images_included_in_r²SCAN_eV": -0.31, "reference_sites_in_r²SCAN": [{"neighbours": "6 O at 1.86 to 1.97 Å", "Bader_charge_e": 2.51}], "shift_in_r²SCAN_in_a_cell_of_380_sites_eV": -0.62}], "structure_in_r²SCAN": {"shape": "One Ca lies on a 6-fold site of Al, with 6 O at 2.08 to 2.29 Å.", "largest_force_eV_per_Å": 0.03, "triplet_above_the_closed_shell_at_this_structure_and_k_point_eV": 7.37, "nearest_and_most_shifted_atoms": {"columns": "atom, x, y and z (Å from the defect's middle), Bader charge (e), and initial-state shift (eV; Al 2p and O 1s) from its own site in the perfect crystal, or for one of the defect's own atoms from its reference", "rows": ["Ca1 0.000 0.000 0.000 +1.49 –", "O2 -0.877 1.779 0.619 -1.62 -1.19", "O3 -1.101 -1.649 0.619 -1.62 -1.19", "O4 1.979 -0.129 0.619 -1.62 -1.19", "O5 -1.544 -0.046 -1.691 -1.64 -1.00", "O6 0.813 -1.314 -1.692 -1.64 -1.00", "O7 0.732 1.361 -1.692 -1.64 -1.00", "Al8 0.000 0.000 -2.852 +2.51 -0.59", "Al9 -2.389 -1.395 -0.770 +2.51 -0.48", "Al10 -0.014 2.767 -0.770 +2.51 -0.48", "Al11 2.404 -1.371 -0.770 +2.51 -0.48", "Al12 -2.427 1.411 1.428 +2.51 -0.47", "Al13 -0.008 -2.808 1.428 +2.51 -0.47", "Al14 2.436 1.397 1.428 +2.51 -0.47", "O15 1.644 -2.634 0.569 -1.68 -0.32", "O16 -3.104 -0.107 0.569 -1.68 -0.32", "O17 3.931 -1.441 0.557 -1.67 -0.63", "O18 -0.717 4.125 0.557 -1.67 -0.63"]}, "primitive_cell_Å": ["-4.7596 0.0000 0.0000", "2.3798 -4.1219 0.0000", "-2.3798 1.3740 4.3321"], "supercell_matrix": [[-2, -3, -1], [0, 2, -1], [3, 0, -1]], "nearest_image_Å": 12.7}, "run_times": ["r²SCAN relaxation in VASP, with core levels and a triplet's single point (190 atoms): 769 s on 16 vCPUs (Intel Xeon).", "r²SCAN relaxation of the perfect cell in VASP, with core levels and Bader charges (190 atoms): 284 s on 16 vCPUs (AMD EPYC).", "r²SCAN single point in VASP, and its Bader charges in critic2, 2 runs (190 atoms): 166 to 226 s each on 16 vCPUs (AMD EPYC).", "r²SCAN single points without a core hole and with each, in VASP, from a semilocal warm-up, 3 runs (190 atoms): 305 to 861 s each on 16 vCPUs (AMD EPYC, Intel Xeon).", "HSE06 single point without a core hole, in VASP, from a semilocal warm-up, 2 runs (190 atoms): 979 to 1,023 s each on 16 vCPUs (AMD EPYC).", "HSE06 single point with a core hole, in VASP, from a semilocal warm-up, 4 runs (190 atoms): 1,090 to 1,133 s each on 16 vCPUs (AMD EPYC, Intel Xeon).", "PBEsol single points without a core hole and with each, in VASP, from a semilocal warm-up, 3 runs (190 atoms): 177 to 356 s each on 16 vCPUs (AMD EPYC, Intel Xeon).", "PBEsol single point without a core hole, in VASP, from a semilocal warm-up (190 atoms): 63 s on 16 vCPUs (Intel Xeon).", "r²SCAN relaxation in VASP, with core levels and a triplet's single point (380 atoms): 4,509 s on 32 vCPUs (AMD EPYC).", "r²SCAN relaxation of the perfect cell in VASP, with core levels (380 atoms): 366 s on 32 vCPUs (Intel Xeon).", "r²SCAN single points without a core hole and with each, in VASP, from a semilocal warm-up, 3 runs (380 atoms): 511 to 2,405 s each on 32 vCPUs (AMD EPYC, Intel Xeon)."]}